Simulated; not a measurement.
{"formula": "BaZn3V2O8(OH)2", "space_group": "R-3m", "property": "point defect", "of": {"defect": "Al on Zn's site"}, "method": {"name": "HSE06 supercell at one k-point, with the atoms held where r²SCAN left them after a search in PBEsol, and corrected for its size", "program": "VASP 6.6.1, with our DFT code for the band gap and the permittivities, and pydefect 0.10.1 for the correction"}, "notes": ["Only the nearest neighbours are listed, so longer bonds may be left out.", "In such a compound of V, HSE06's gap may be too wide as well as too narrow, and the levels' depths err with it.", "The remaining notes are on the crystal's structure and ground state.", "In our tests on thirteen oxides of pentavalent V, the gap in r²SCAN was from 13% narrower than the measured one to 30% wider, and more often wider."], "caution": "Some of these results are doubtful; see the notes after them.", "values": {"host_band_gap_eV": 4.66, "stable_charges": [1, 0], "further_charges_may_be_stable": true, "transition_levels": [{"charges": "+1/0", "above_valence_band_eV": 3.39, "below_conduction_band_eV": 1.26}]}, "structure": {"cell": {"a": 5.941, "c": 20.941}, "sites": [["Ba", "3a", 0, 0, 0], ["Zn", "9d", 0.5, 0, 0.5], ["V", "6c", 0, 0, 0.4121], ["O", "6c", 0, 0, 0.2102], ["O", "6c", 0, 0, 0.3326], ["O", "18h", 0.1607, 0.8393, 0.562], ["H", "6c", 0, 0, 0.2577]], "relaxed_in": "r²SCAN", "starting_structure": "a measured one from the Crystallography Open Database"}, "ground_state": {"method": "r²SCAN", "program": "our DFT code", "energy_above_hull_meV_per_atom": 0, "magnetic_order": "none"}, "notes_on_the_results": {"notes": ["By its imaginary polar vibration the perfect crystal would distort at 0 K, and these numbers are for the undistorted form.", "Charges from +1 to −1 were calculated, in a supercell of 72 atoms whose images lie 9.8 Å apart. There, at one mean-value k-point, away from Γ, VASP relaxed ten defect structures with PBEsol, and then, with r²SCAN, the best at each charge that the defect held. A relaxation stops, often at its first step in the second functional, once it is predicted to gain under 4 meV more in the first or 8 meV in the second, and that gain is counted. One that runs out of steps may have up to 50 meV left. The size correction (after Kumagai and Oba) uses a static permittivity taken as 12 to 54 by axis. In our DFT code's perturbation theory with r²SCAN a polar vibration is imaginary, at 21i cm⁻¹, so the crystal has no static permittivity of its own, and that vibration is taken as real and very soft.", "VASP then ran HSE06 on three of the defect's structures and on the perfect cell, with the atoms held. Those are the states that were stable in r²SCAN or might become so, and the hybrid hasn't tested any other charge. The valence-band top is the perfect cell's highest level, moved by r²SCAN's step from its k-point to the true top, and the gap of 4.7 eV is HSE06's by our DFT code.", "As the Fermi level rises through the gap, the defect's charge goes from +1 to 0. (+1/0) lies 3.39 eV above the valence-band top and 1.26 eV below the conduction-band bottom. No negative state was found to be stable in the gap (but no starting structure put a second electron into the first one's distortion).", "Counting from the valence-band top, the study from r²SCAN's energies, in the same gap, has (+1/0) at 3.48 eV. That study's energy at a charge of 0 isn't plain r²SCAN's, whose self-interaction tends to spread a carrier. The trapped electron's energy is taken from its orbital, as calculated in the same structure without that carrier.", "At a charge of +1, it has 6 O at 1.86 to 1.95 Å, where Zn had 6 O at 1.94 to 2.18 Å. At a charge of 0, with one unpaired electron and 92% of the atoms' spin on one V, it has 6 O at 1.85 to 1.99 Å, where Zn had 6 O at 1.94 to 2.18 Å.", "With self-interaction taken out, the study in r²SCAN traps an electron 1.18 eV from the conduction-band bottom, at a charge of 0. Methods can differ by half an eV or more on such a carrier, even on one structure.", "At a charge of −1 the extra electrons spread widely from each of the search's usual starting structures that settled in PBEsol, whose conduction band lies too low. A DX centre isn't ruled out."], "on_the_method": {"known_error": "Twenty donors' levels were 0.13 eV from measured ones on average, but the eight deeper than 0.1 eV were 0.3 off and the worst 1.2."}}, "run_times": {"this_property": ["Our DFT code, r²SCAN single point (18 atoms, 50 k-points): 10 s on 4 vCPUs (AMD EPYC).", "Our DFT code, HSE06 single point with band energies (18 atoms, 25 k-points, bands at 3 k-points): 56 s on 16 vCPUs (AMD EPYC).", "Our DFT code, r²SCAN single point with band energies (18 atoms, 108 k-points, bands at 4 k-points): 11 s on 4 vCPUs (AMD EPYC).", "Our DFT code, r²SCAN DFPT Γ-point phonons, permittivity and Born charges with their ground state (18 atoms, 50 k-points, further k-points of its own for the field's response): 32 s on 16 vCPUs (AMD EPYC).", "pydefect, finite-size charge corrections, 16 runs: 2 to 3 s each on 4 vCPUs (AMD EPYC), summing to 35 s.", "Its runs, timed or not, include those on the perfect crystal, and the semilocal search for the defect's structures."]}}